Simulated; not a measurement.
{"formula": "BaCo2Ge2", "space_group": "I4/mmm", "property": "surface energy and work function", "of": {"face": "(0 0 1)", "termination": "half a plane of Ba, with Ge at 1.87 Å beneath it as cut"}, "method": {"name": "r²SCAN on a slab", "program": "dft", "known_error": "In our r²SCAN tests on four faces of Fe and Ni, work functions were 0.25 to 1.0 eV too low, and Fe's mean surface energy matched measurement; other magnets' are untested."}, "notes": ["The slab was started in the crystal's magnetic order, and no other was tried at the face.", "The surface stress is rough: in our test on one face of a metal, it went from 0.8 to 1.9 N/m with the mesh and the thickness.", "The moments are sizes, for each element's outermost atoms, however deep those lie. Each is within a sphere whose radius is about 0.4 of its atom's shortest bond, so a change in that bond at the face changes the value by that alone.", "The cut leaves half of one plane on each side, and a face that ends in a whole plane can have very different values.", "The slab is bare and stoichiometric. A learned potential (PET-OMat) chose its cut and starting positions, from which r²SCAN relaxed it. A reconstruction may have been missed, and no other thickness was tried.", "The remaining notes are on the crystal's structure and ground state.", "r²SCAN puts the magnetic metals Cr, Fe and Co too low in energy beside many of their compounds, so one that has been made can seem unstable, most of all where that element is among its competing phases.", "r²SCAN can give a metal moments that are too large, or that the real one lacks, and can choose the wrong order."], "caution": "The crystal's structure or ground state is in some doubt; see the notes after the results.", "values": {"surface_energy_J_per_m2": 0.82, "work_function_eV": 1.32, "tensile_surface_stress_averaged_over_directions_N_per_m": 0.8, "outer_atoms_move_out_from_slab_middle_A": {"Ba": -0.31}, "moment_within_spheres_of_topmost_atoms_μB": {"Co": 1.34}, "their_moment_within_spheres_in_the_crystal_μB": {"Co": 1.3}}, "structure": {"cell": {"a": 4.107, "c": 11.963}, "sites": [["Ba", "2a", 0, 0, 0], ["Co", "4d", 0, 0.5, 0.25], ["Ge", "4e", 0, 0, 0.3439]], "relaxed_in": "r²SCAN", "starting_structure": "a calculated one from the Materials Project", "slab": {"atoms": 20, "thickness_A": 12.0, "surface_cell": {"a": 5.77, "b": 5.84, "gamma": 90.0}}}, "ground_state": {"method": "r²SCAN", "program": "dft", "energy_above_hull_meV_per_atom": 53, "magnetic_order": "antiferromagnetic"}, "notes_on_the_results": {"notes": ["The cut breaks 23.7 Ba–Co (3.63 Å), 23.7 Ba–Ge (3.44 to 3.47 Å) and 11.9 Ba–Ba (4.11 Å) bonds per nm², for the two new faces together.", "The remaining notes are on the crystal's structure and ground state.", "In its magnetic order, a distortion strains the crystal by up to 0.6%, which is averaged out in the structure that is given."]}, "run_times": {"this_property": ["The learned potential PET-OMat, first guess at the structure, which DFT may not use (10 atoms): 9 s on 4 vCPUs (AMD EPYC).", "The learned potential PET-OMat, screening and relaxations of candidate slabs, 3 runs (at most 96 atoms): from 53 s (1 face) to 4.0 min (12 faces) on 16 vCPUs, summing to 6.4 min.", "r²SCAN relaxation in a fixed cell, 4 runs (spin-polarised, cell with vacuum): from 55 s (20 atoms, 49 k-points, 5 steps) to 2.8 min (40 atoms, 25 k-points, 7 steps) on 16 vCPUs (AMD EPYC), summing to 8.2 min.", "r²SCAN single point, 7 runs (spin-polarised): from 55 s (10 atoms, 1,100 k-points) to 3.0 min (30 atoms, 63 k-points, cell with vacuum) on 16 vCPUs (AMD EPYC), summing to 12 min.", "Together these used 7.2 vCPU-hours.", "These runs were for 4 cuts of its faces together."]}}